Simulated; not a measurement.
{"subject": "Segregation of Ta in place of Cu to the (211) twin boundary of CuAl2 (θ phase)", "series": ["Guests in place of Cu at the (211) twin boundary of CuAl2 (θ phase), in which the guest changes", "Ta in place of Cu at the grain boundaries of CuAl2 (θ phase), in which the boundary changes"], "method": "Plane-wave PAW r²SCAN, at a cutoff of 450 eV, with no spin–orbit coupling, zero-point energy or entropy. The periodic cell has 144 sites and one guest for every 0.74 nm² of the boundary, 8.4 Å from its images. Its size is fixed, and its second boundary, whose atoms are held, is 14.1 Å away. The learned potential PET-MAD proposed forms at the boundary from 43 starts. r²SCAN relaxed 7 of those forms, mostly the likeliest to be lowest. The perfect crystal, in a cell of 96 sites, was searched likewise. Throughout, the perfect crystal included, the guest replaces one Cu atom. It may prefer another sort of site, which isn't compared here. A guest beside a vacancy wasn't tried, and a large one may lie lower there. Relaxations ran to 0.015 eV/Å, looser than the program's default, on 5 k-points with a Gaussian smearing of 0.25 eV. Each energy is a single point on 27 k-points, at a smearing of 0.15 eV, with a search for lower electronic states, extrapolated to no smearing. In those the program solves a few k-points and interpolates to the rest, which isn't its default, and the search's trials take a coarser mesh. The other cells' meshes are about as dense. The other methods are such single points on r²SCAN's lowest structures, scaled to their own volume of CuAl2: PBEsol (360 eV, lengths × 1.0011) and RPBE (360 eV, lengths × 1.0199). Neighbours are an element's atoms up to 1.25 times as far as its nearest. A Bader charge is left out where the program warned that the basins are ill-defined. A segregation energy is a form's energy less that of the guest's lowest form in the perfect crystal, so a negative one means that the boundary binds it. Whether the guest would dissolve or precipitate isn't tested.", "known_errors": "In our tests on 6 cases in conducting compounds, twice the area moved the lowest segregation energy by 0.03 eV on average (3% of the mean size, and at most 0.05 eV), and the change in the work of separation by 0.02 eV on average (2% of the mean size, and at most 0.03 eV). Harder searches on other potentials found a form over 0.05 eV lower, in the bulk or at the boundary, in 1 of 20 random cases, and on the faces in 1 of 20. The wider cells were of NiAl, RuAl and TiN, the searches were in those, ZrN and TaN, and neither had a silicide or an antisite.", "lab_check": "Too few measurements could be compared to pass or fail our segregation energies in conducting compounds. Against the only one, a loosely measured free energy in NiAl, r²SCAN bound the guest too strongly, by 438% of the measured size.", "clean_boundary": {"method": "r²SCAN", "crystal": "θ phase", "disorientation_deg": 68.16, "energy_J_m2": 0.283, "excess_volume_A": -0.0, "work_of_separation_J_m2": 2.2, "roomiest_hole_radius_A": 2.11, "roomiest_hole_radius_in_the_bulk_A": 1.85, "repeat_in_coincidence_cells": 1, "found_by": "A search of 873 trials on interatomic potentials, ranked by the learned PET-MAD, varied the grains' slide, the boundary's number of atoms and its repeat, at the crystal's composition. r²SCAN relaxed the lowest candidates, and this is the lowest of those that ended soundly, or the simplest that ties with it."}, "doubts": ["Some of these results are doubtful; see the notes after them."], "in_the_perfect_crystal": [{"form": "in place of Cu", "r²SCAN": {"site_without_the_guest": {"neighbours": "2 Cu at a mean 2.40 Å and 8 Al at a mean 2.56 Å", "Voronoi_volume_A3": 12.1}, "guest_to_neighbours_A": {"Cu": [2.46, 2.46], "Al": [2.67, 2.67, 2.67, 2.67, 2.67, 2.67, 2.67, 2.68]}, "guest_Voronoi_volume_A3": 13.7, "largest_move_of_the_host_A": 0.13, "guest_Bader_charge_e": -1.42}}], "at_the_boundary": [{"form": "in place of Cu, 0.7 Å from the plane (the tightest site)", "such_places_per_nm2": 2.71, "note": "The guest has moved to a site of the host's other element, or that element has taken its own, so this is more than one defect.", "r²SCAN": {"site_without_the_guest": {"neighbours": "3 Cu at a mean 2.48 Å and 7 Al at a mean 2.52 Å", "Voronoi_volume_A3": 11.9}, "guest_off_that_site_A": 2.72, "guest_to_neighbours_A": {"Al": [2.66, 2.77, 2.78, 2.81, 2.84, 2.85, 2.92, 3.16], "Cu": [2.72, 2.74, 2.89, 2.93, 2.99, 2.99]}, "guest_Voronoi_volume_A3": 15.9, "largest_move_of_the_host_A": 2.7, "segregation_energy_eV": -1.63}}, {"form": "in place of Cu, 1.8 Å from the plane (the roomiest site)", "such_places_per_nm2": 2.71, "r²SCAN": {"site_without_the_guest": {"neighbours": "2 Cu at a mean 2.42 Å and 8 Al at a mean 2.58 Å", "Voronoi_volume_A3": 12.7}, "guest_off_that_site_A": 0.45, "guest_to_neighbours_A": {"Cu": [2.49, 2.62], "Al": [2.57, 2.6, 2.65, 2.68, 2.73, 2.81, 2.81, 2.85, 2.92]}, "guest_Voronoi_volume_A3": 14.2, "largest_move_of_the_host_A": 0.39, "segregation_energy_eV": -0.89}}, {"form": "in place of Cu, 0.9 Å from the plane", "such_places_per_nm2": 2.71, "r²SCAN": {"site_without_the_guest": {"neighbours": "2 Cu at a mean 2.49 Å and 8 Al at a mean 2.55 Å", "Voronoi_volume_A3": 12.4}, "guest_off_that_site_A": 0.78, "guest_to_neighbours_A": {"Al": [2.55, 2.59, 2.64, 2.68, 2.75, 2.79, 2.82, 2.96, 3.05], "Cu": [2.77, 2.8, 3.23]}, "guest_Voronoi_volume_A3": 15.2, "largest_move_of_the_host_A": 0.78, "segregation_energy_eV": -0.79}}, {"form": "in place of Cu, 0.7 Å from the plane", "such_places_per_nm2": 2.71, "r²SCAN": {"site_without_the_guest": {"neighbours": "3 Cu at a mean 2.42 Å and 8 Al at a mean 2.67 Å", "Voronoi_volume_A3": 12.7}, "guest_to_neighbours_A": {"Cu": [2.5, 2.51, 2.57], "Al": [2.69, 2.7, 2.71, 2.73, 2.75, 2.77, 2.87, 2.93, 2.94]}, "guest_Voronoi_volume_A3": 14.0, "largest_move_of_the_host_A": 0.3, "segregation_energy_eV": -0.76}}, {"form": "in place of Cu, 1.6 Å from the plane (the tightest site)", "such_places_per_nm2": 2.71, "r²SCAN": {"site_without_the_guest": {"neighbours": "3 Cu at a mean 2.48 Å and 7 Al at a mean 2.52 Å", "Voronoi_volume_A3": 11.9}, "guest_off_that_site_A": 0.92, "guest_to_neighbours_A": {"Al": [2.59, 2.6, 2.68, 2.7, 2.8, 2.97, 3.11, 3.13], "Cu": [2.68, 2.71, 2.76, 3.06]}, "guest_Voronoi_volume_A3": 15.5, "largest_move_of_the_host_A": 0.95, "segregation_energy_eV": -0.42}}, {"form": "in place of Cu, 3.1 Å from the plane", "such_places_per_nm2": 2.71, "r²SCAN": {"site_without_the_guest": {"neighbours": "2 Cu at a mean 2.44 Å and 8 Al at a mean 2.53 Å", "Voronoi_volume_A3": 11.9}, "guest_to_neighbours_A": {"Cu": [2.47, 2.56], "Al": [2.59, 2.62, 2.63, 2.64, 2.66, 2.66, 2.67, 2.68]}, "guest_Voronoi_volume_A3": 13.5, "largest_move_of_the_host_A": 0.19, "segregation_energy_eV": -0.07}}], "lowest_form": {"segregation_energy_eV": {"r²SCAN": -0.89, "PBEsol": -0.75, "RPBE": -0.75}, "agreement": "The methods agree on the sign. In r²SCAN, PBEsol and RPBE the boundary binds the guest. They span 0.14 eV, or 16% of the largest."}, "cohesion": {"method": "The cell is parted at the weakest cut that was found for the clean boundary (others may be as weak) by 13 Å of vacuum, with a dipole correction, and relaxed. The change in the work of separation is the guest's energy on the faces less that in its lowest form at the boundary (Rice and Wang's measure), so a positive one strengthens it and a negative one embrittles it. This is ideal brittle parting, with no plasticity, and it matters only as far as the guest gathers there. r²SCAN relaxed 2 of the potential's forms on the faces.", "lab_check": "Too few measurements could be compared to pass or fail our changes to cohesion in conducting compounds. r²SCAN had the right sign for 0 of 2 guests that mechanical tests find to strengthen NiAl's boundaries, or for 2 of 2 with the guest left where the cut finds it. No other compound was checked.", "doubts": ["Some of these results are doubtful; see the notes after them."], "with_the_guest_in_its_lowest_form_on_or_just_under_either_face": {"form": "in place of Cu, 0.7 Å beneath the outermost plane of a face that ends in Al and Cu, though open to the vacuum", "r²SCAN": {"site_without_the_guest": {"neighbours": "2 Cu at a mean 2.42 Å and 7 Al at a mean 2.56 Å"}, "guest_off_that_site_A": 0.43, "guest_to_neighbours_A": {"Cu": [2.57, 2.69, 2.7], "Al": [2.66, 2.7, 2.71, 2.73, 2.77, 2.83, 2.88]}, "largest_move_of_the_host_A": 1.24, "change_in_work_function_eV": 0.16, "segregation_energy_eV": -1.19}, "change_in_work_of_separation_eV_per_guest": {"r²SCAN": -0.3, "PBEsol": -0.17, "RPBE": -0.02}, "at_this_coverage": {"r²SCAN": {"J_m2": -0.07, "percent_of_the_clean_work": -3.0}}, "agreement": "In r²SCAN and PBEsol it lowers the work of separation of the boundary. In RPBE the value is within 0.05 eV of zero. They span 0.28 eV, or 93% of the largest."}, "with_the_guest_left_where_that_cut_finds_it": "the same form", "notes_on_the_results": {"doubts": ["A form that counts on the faces moves three or more of the host's atoms by over 0.6 Å in this narrow cell, so its energy may depend on the coverage. "]}}, "structure": {"about": "The lowest form at the boundary, relaxed in r²SCAN, in Å, from the guest outwards. The boundary is normal to z.", "cell": [[6.84, -4.802, 0.0], [1.689, 9.603, 0.0], [0.0, 0.0, 28.107]], "atoms": "Ta 0.00 0.00 0.00; Cu -1.65 1.71 -0.77; Al -0.05 -2.57 0.01; Al 2.57 -0.21 -0.35; Cu 1.48 -1.42 1.63; Al 0.77 2.53 -0.10; Al -2.57 -0.77 0.10; Al 0.73 1.20 -2.34; Al -1.49 1.57 1.79; Al 1.38 1.08 2.20; Al -0.87 -1.01 2.52; Al -1.47 -0.98 -2.33; Al 1.31 -1.50 -2.60; Cu -1.64 1.55 -3.20; Cu -2.39 -3.25 -0.76; Al 2.95 -2.94 0.27; Cu -0.14 -0.02 -4.28; Al -1.64 4.08 0.07; Al -2.38 -3.17 1.91; Al 3.92 2.00 0.31; Al -0.17 -3.76 -2.30; Cu 2.28 3.43 1.66; Al 0.62 -3.75 2.40; Al -0.07 3.74 2.65; Al 1.47 -1.32 4.19; Al -0.71 3.84 -2.50; Cu -2.37 0.50 3.99; Al 3.85 0.78 -2.53; Cu -3.95 -1.66 -1.90; Al -0.02 1.37 4.50; Cu -3.14 3.14 -1.95; Al 2.26 3.29 -2.87; Cu 0.72 4.87 0.48; Cu 3.00 -2.85 2.82; Cu 3.75 1.93 2.84; Cu -2.45 -3.23 -3.19; Al 1.41 -5.06 -0.42; Cu -0.87 -0.95 5.13; Al 2.24 0.85 -4.76; Al -0.95 -2.31 -4.91; Al -0.10 2.46 -4.94; Al 2.93 -4.03 -2.51; Al -3.06 4.27 2.31; Cu 1.37 -1.48 -5.37; Al -0.90 -3.43 4.55; Al -2.48 0.33 -5.22; Al 2.94 0.81 4.95; Al -3.23 -1.83 4.63; Al 2.31 3.51 4.21; Al -2.37 2.96 4.66; Al -3.98 -1.75 -4.49; Al -3.17 3.05 -4.47; Al 1.41 -3.97 -4.78; Cu -0.04 3.84 5.18; Al 2.88 -5.33 2.31; Cu 0.71 4.79 -4.33; Al 2.13 -3.98 4.96; Cu 2.22 3.30 -5.42; Cu 0.62 -2.42 6.31; Al -0.13 0.02 -6.82; Cu -1.54 5.31 4.02; Cu 1.47 2.38 6.31; Al 0.63 0.06 6.92; Al -2.37 0.59 6.54; Al -1.64 5.15 -5.21; Al 2.96 -1.55 6.88; Al -1.73 -2.06 7.28; Al 2.86 -0.48 -7.20; Cu 2.85 -2.94 -6.59; Al -1.65 2.69 -7.13; Cu 3.71 1.85 -6.61; Al -0.89 2.74 7.29; Al -2.49 -2.09 -7.14; Al 1.36 2.16 -7.55; Al 0.52 -2.62 -7.54; Cu 2.96 0.92 7.49; Cu -2.48 0.37 -7.77; Al 0.74 4.85 -6.84; Al -0.22 -4.74 6.95; Al -1.53 5.41 6.56; Cu 2.13 -3.88 7.49; Cu -0.98 -1.11 -8.94; Al 2.02 -5.28 -7.22; Al 0.62 -2.34 8.84; Al -0.89 0.37 9.12; Cu -3.23 -0.51 8.68; Al 1.47 2.46 8.84; Cu -1.63 5.17 -7.75; Al 1.36 -0.26 -9.43; Al 2.12 -6.35 6.87; Cu -0.15 3.70 -8.93; Al -0.98 1.37 -9.56; Al 2.12 -0.24 9.61; Cu -2.39 4.29 8.69; Al 2.86 -2.90 -9.15; Al 3.71 1.90 -9.15; Al -3.26 1.97 9.34; Cu -1.72 -1.94 9.83; Cu -0.88 2.85 9.83; Al -1.83 -3.43 -9.56; Cu 1.35 2.21 -10.09; Cu 0.51 -2.59 -10.10; Al -3.33 -0.78 -9.88; Al -0.05 5.18 9.13; Al 0.52 -5.06 -9.43; Al 1.28 -5.04 9.61; Al -2.49 4.02 -9.87; Cu 0.64 1.31 10.89; Cu -0.20 -3.49 10.89; Al -0.99 -1.10 -11.49; Al -0.24 -0.94 11.55; Cu 2.86 0.74 -11.25; Al -3.20 -0.35 11.27; Al -2.41 6.77 9.34; Al -0.15 3.70 -11.48; Al 2.03 -2.75 11.60; Al 2.06 -1.59 -11.81; Al 2.88 2.05 11.60; Cu 2.01 -4.06 -11.26; Al -2.47 1.59 -11.78; Al -1.61 1.80 11.90; Al 0.61 3.86 11.55; Al 0.51 1.04 -12.22; Al -2.36 4.45 11.27; Cu 2.14 -0.32 12.17; Al -2.45 -3.00 11.90; Al 2.90 3.21 -11.81; Al -0.33 -3.77 -12.22; Cu -3.30 -0.73 -12.43; Cu 1.30 -5.12 12.17; Cu -2.46 4.07 -12.43; Cu 0.52 1.05 13.33; Al -1.63 6.39 -11.78; Cu -0.33 -3.75 13.33; Cu -1.00 2.52 -13.66; Cu -1.84 -2.28 -13.66; Al -1.81 0.15 13.94; Al 0.59 -1.40 -13.99; Al 2.85 0.85 -13.78; Al 3.51 -1.78 13.64; Al 1.44 3.40 -13.99; Al 2.01 -3.95 -13.78; Al -0.96 4.96 13.94; Al 2.67 -6.58 13.64"}, "notes_on_the_results": {"doubts": ["A form at the boundary that relaxed about 0.7 eV lower isn't counted, since in it the guest or a host's atom moved to the other element's site."]}, "run_times": ["relaxations with the learned potential PET-MAD, which propose the guest's sites, 3 runs (96 to 144 atoms): 83 to 244 s each on 16 vCPUs (AMD EPYC).", "r²SCAN relaxation, 19 runs (96 to 144 atoms): 84 to 962 s each on 8 vCPUs (AMD EPYC, Intel Xeon).", "r²SCAN single point, with a search for lower electronic states, in the DFT code (96 atoms): 375 s on 8 vCPUs (AMD EPYC).", "r²SCAN single point, with a search for lower electronic states, in the DFT code, 2 runs (96 to 144 atoms): 22 to 44 s each on one H200.", "PBEsol stresses of the perfect crystal, for its lattice, in the DFT code (6 atoms): 51 s on 16 vCPUs (AMD EPYC).", "PBEsol single point, with a search for lower electronic states, in the DFT code, 2 runs (96 atoms): 158 to 348 s each on 8 vCPUs (AMD EPYC, Intel Xeon).", "RPBE stresses of the perfect crystal, for its lattice, in the DFT code (6 atoms): 49 s on 16 vCPUs (AMD EPYC).", "RPBE single point, with a search for lower electronic states, in the DFT code, 2 runs (96 atoms): 138 to 369 s each on 8 vCPUs (AMD EPYC, Intel Xeon).", "r²SCAN single point, with a search for lower electronic states, in the DFT code, 2 runs (144 atoms): 36 to 41 s each on one H100.", "r²SCAN single point, with a search for lower electronic states, in the DFT code, 6 runs (144 atoms): 341 to 809 s each on 16 vCPUs (AMD EPYC, Intel Xeon, Intel Xeon 6975P-C).", "PBEsol single point, with a search for lower electronic states, in the DFT code, 3 runs (144 atoms): 20 to 23 s each on one H100.", "PBEsol single point, with a search for lower electronic states, in the DFT code (144 atoms): 15 s on one H200.", "RPBE single point, with a search for lower electronic states, in the DFT code, 3 runs (144 atoms): 27 to 35 s each on one H100.", "RPBE single point, with a search for lower electronic states, in the DFT code (144 atoms): 18 s on one H200.", "r²SCAN relaxation, 2 runs (144 atoms): 20 to 28 s each on one H100."]}